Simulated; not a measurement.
{"formula": "Zr2RhCu", "space_group": "Amm2", "property": "orbital make-up of the electronic states", "method": {"name": "r²SCAN, with Löwdin's projections of the states", "program": "our DFT code", "known_error": "In our tests on 61 crystals, our DFT code and VASP agreed within 0.05 eV on a centre and 1 point on a share nine times in ten, but another choice of orbitals often changes a share by 10 to 60% of itself, and typically moves a centre by 0.1 eV, or by 0.3 for an early metal's d and 0.7 for a metal's p."}, "notes": ["Our DFT code projects the states on free atoms' orbitals, made orthogonal by Löwdin's method, and our own script averages over energy, so counts and shares are approximate.", "A shell's centre is the mean energy of the middle 80% of its filled states, over all its element's atoms, and its marks are the means around their 10% and 90% points. Its count includes its share of the bonds, so a formally empty shell has one too.", "Energies are from the Fermi level, and states are counted down to −12 eV, or −17 for Zr 4d. A shell may have gaps between its marks, so its centre is a mean and needn't be a level. Weight in a distant band can pull a mark far out, and the centre too.", "Densities of states are of both spins, and are converged to about 5%, except beside narrow peaks and in dips. Those at the Fermi level are averaged over about 0.1 eV, so beside a steep edge they take in its tail.", "The rest of the states lies in shells that aren't named, such as most elements' outer s, or in no orbital, as between the atoms. Most metals' empty p shells aren't projected on, so their neighbours' counts and shares take in part of that weight."], "caution": "The crystal's structure or ground state is in some doubt; see the notes after the results.", "values": {"filled_shells": {"Zr 4d": {"electrons_per_atom": 3.0, "centre_eV": -2.29, "lower_mark_eV": -4.6, "upper_mark_eV": -0.4}, "Rh 4d": {"electrons_per_atom": 8.3, "centre_eV": -3.14, "lower_mark_eV": -4.4, "upper_mark_eV": -1.8}, "Cu 3d": {"electrons_per_atom": 9.6, "centre_eV": -3.74, "lower_mark_eV": -4.4, "upper_mark_eV": -2.7}}, "states_at_the_fermi_level_per_eV_per_atom": 0.84, "mean_states_per_eV_per_atom_in_ranges_from_the_fermi_level": {"−1.5 to 0 eV": 0.68, "−0.3 to 0 eV": 0.63, "0 to 0.3 eV": 0.96, "0 to 1.5 eV": 0.91}, "shares_at_the_fermi_level_percent": {"Zr 4d": 68, "Rh 4d": 9, "Cu 3d": 5, "the rest": 18}, "states_at_the_fermi_level_per_eV_per_atom_of_its_element": {"Zr 4d": 1.13, "Rh 4d": 0.32, "Cu 3d": 0.16}}, "structure": {"cell": {"a": 4.192, "b": 3.363, "c": 10.179}, "sites": [["Zr", "2a", 0, 0, 0], ["Zr", "2b", 0.5, 0, 0.2811], ["Rh", "2a", 0, 0, 0.7265], ["Cu", "2b", 0.5, 0, 0.5557]], "relaxed_in": "r²SCAN", "starting_structure": "a calculated one from the Alexandria database"}, "ground_state": {"method": "r²SCAN", "program": "our DFT code", "energy_above_hull_meV_per_atom": 23, "magnetic_order": "none"}, "notes_on_the_results": {"notes": ["Within 1.5 eV of the Fermi level the density of states, per eV and atom and averaged over about 0.1 eV, is highest (1.08) at +0.10 eV. Within 1.5 eV of the Fermi level it is lowest (0.37) at the lower end of that range.", "The remaining notes are on the crystal's structure and ground state.", "The crystal's relaxation began in space group Pm with 4 atoms in the primitive cell, and ended within 0.03 Å of the higher symmetry of space group Amm2.", "The crystal lies 23 meV per atom above another structure of this formula, one from Alexandria in space group P2_1/m."]}, "run_times": {"this_property": ["Our DFT code, r²SCAN single point with density of states (4 atoms, 1,089 k-points, 7,056-point k-mesh for the density of states): 26 s on 16 vCPUs (AMD EPYC)."]}}